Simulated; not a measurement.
{"formula": "Ni3VTe2Se2", "space_group": "Cmm2", "property": "relaxed structure and formation energy", "method": {"name": "r²SCAN", "program": "dft", "known_error": "On magnetic metals in our tests, it missed measured formation enthalpies by 0.08 eV per atom and volumes by 2% on average. Its competing phases and elements may have used any of our builds. Put on one zero, their energies agreed within 0.13 meV per atom in nine of ten, but about one magnetic run in fifty ended in another state."}, "notes": ["A learned potential took the relaxation's first steps, and DFT finished it. No distortion of lower symmetry was looked for, except any that an order of spins or orbitals brings, so the crystal may be unstable against one.", "The values with spin–orbit coupling rest on a further run, with no atom moved and the spins started along c. All the others leave it out.", "The hull is built from a list of measured and predicted phases of these elements, in the same method. Most of those were relaxed by a learned potential and then loosely by DFT, which in a few left the potential's cell as it was.", "In our tests the cohesive energies of 22 transition metals missed by 0.4 eV per atom on average, and a compound carries its elements' errors in proportion.", "The states at the Fermi level are averaged over about 0.1 eV.", "A label such as Ni1 counts that element's sites, in the structure's order.", "Our list of phases has no other structure of this formula, so none was compared.", "Without a U, r²SCAN can turn an insulating sulfide or selenide with moments into a metal, as r²SCAN did GaV₄S₈ in our tests, though most such metals had no gap in HSE06 either.", "r²SCAN can give a metal moments that are too large, or that the real one lacks, and can choose the wrong order."], "structure": {"cell": {"a": 7.87, "b": 7.894, "c": 5.569}, "sites": [["Ni", "2a", 0, 0, 0], ["Ni", "4c", 0.25, 0.25, 0.4735], ["V", "2a", 0, 0, 0.4885], ["Te", "4e", 0, 0.2641, 0.7519], ["Se", "4d", 0.2425, 0, 0.2449]], "relaxed_in": "r²SCAN", "before_relaxation": {"source": "a calculated one from the Open Quantum Materials Database", "space_group": "Cmm2", "cell": {"a": 7.689, "b": 8.022, "c": 5.567}, "sites": [["Ni", "2a", 0, 0, 0], ["Ni", "4c", 0.25, 0.25, 0.4717], ["V", "2a", 0, 0, 0.5005], ["Te", "4e", 0, 0.2653, 0.7608], ["Se", "4d", 0.247, 0, 0.2498]]}}, "values": {"formation_energy_eV_per_atom": -0.39, "energy_above_hull_meV_per_atom": 74, "cohesive_energy_eV_per_atom": 3.92, "band_gap_eV": 0.0, "states_at_fermi_level_per_eV_per_atom": 0.52, "unenhanced_sommerfeld_coefficient_mJ_per_K2_per_mol_of_atoms": 1.24, "density_g_per_cm3": 6.15, "volume_Å3_per_atom": 21.62, "magnetic_order": "ferromagnetic", "kind_of_order_is_decided_in_this_method": true, "net_moment_μB_per_formula_unit": 2.63, "formation_energy_with_spin_orbit_eV_per_atom": -0.385, "band_gap_with_spin_orbit_eV": 0.0, "states_at_fermi_level_with_spin_orbit_per_eV_per_atom": 0.53, "dimensions_of_bonding": 3, "is_polar": true, "nearest_neighbours_Å": {"V–Se": 2.34, "Ni–Se": 2.35, "Ni–Te": 2.5}, "neighbours": {"Ni1": "2 Se at 2.35 Å, 2 Te at 2.50 Å and 2 V at 2.72 and 2.85 Å [NiSe₂Te₂ tetrahedron]", "Ni2": "2 Se at 2.35 Å, 2 Te at 2.51 Å and 2 V at 2.79 Å [NiSe₂Te₂ tetrahedron, angles 104 to 114°]", "V": "2 Se at 2.34 Å, 2 Te at 2.55 Å and 6 Ni (1 at 2.72, 4 at 2.79 and 1 at 2.85 Å) [VSe₂Te₂ tetrahedron]", "Te": "3 Ni (1 at 2.50 and 2 at 2.51 Å) and 1 V at 2.55 Å", "Se": "1 V at 2.34 Å and 3 Ni at 2.35 Å"}, "shortest_distances_of_other_pairs_Å": {"Ni–Ni": 3.84}, "lowest_mixture_of_other_formulas": [{"formula": "Ni3Te4", "space_group": "Fd-3m", "share_of_atoms": 0.292, "formation_energy_eV_per_atom": -0.221, "structure_is_by_analogy": true}, {"formula": "V3Se4", "space_group": "C2/m", "share_of_atoms": 0.292, "formation_energy_eV_per_atom": -1.047, "structure_is_from": "the Materials Project"}, {"formula": "Ni3Se2", "space_group": "R32", "share_of_atoms": 0.208, "formation_energy_eV_per_atom": -0.289, "structure_is_from": "the Materials Project"}, {"formula": "Ni3Te2", "space_group": "R32", "share_of_atoms": 0.208, "formation_energy_eV_per_atom": -0.162, "structure_is_by_analogy": true}], "energy_above_that_mixture_meV_per_atom": 74}, "notes_on_the_results": {"notes": ["Through its 2 Te and 2 Se, each Ni shares edges with 2 V, and corners with 8 Ni (Ni–Se/Te–Ni 103 to 114°). Through its 2 Te and 2 Se, V shares edges with 6 Ni.", "The formation energy is relative to ferromagnetic fcc Ni, bcc V, trigonal Te and trigonal Se.", "The Ni₃Te₂ in the mixture lies 14 meV per atom below a measured form, which is in space group P2_1/m (COD 1533591)."]}, "run_times": {"relaxation_and_ground_state": ["The learned potential PET-OMat, first guess at the structure, which DFT may not use (8 atoms): 11 s on 4 vCPUs (AMD EPYC).", "r²SCAN single point, 10 runs: from 10 s (8 atoms, 200 k-points, light settings) to 43 s (8 atoms, 200 k-points, spin-polarised, light settings) on 4 vCPUs, summing to 4.0 min.", "r²SCAN single point, 15 runs (spin-polarised): from 16 s (16 atoms, 100 k-points, light settings) to 54 s (16 atoms, 300 k-points) on 16 vCPUs, summing to 7.6 min.", "r²SCAN relaxation, 3 runs (spin-polarised): from 20 s (8 atoms, 240 k-points, 6 steps) to 70 s (16 atoms, 144 k-points, 7 steps) on 16 vCPUs (AMD EPYC), summing to 2.3 min.", "r²SCAN single point with band energies (8 atoms, 600 k-points, bands at 197 k-points, spin-polarised): 42 s on 16 vCPUs (AMD EPYC).", "r²SCAN single point with density of states (8 atoms, 108 k-points, 864-point k-mesh for the density of states, spin-polarised): 19 s on 16 vCPUs (AMD EPYC).", "r²SCAN+SOC single point with density of states (8 atoms, 108 k-points, 864-point k-mesh for the density of states): 64 s on 16 vCPUs (AMD EPYC).", "Together these used 3.5 vCPU-hours."]}}